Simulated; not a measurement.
{"formula": "IrCl4F6", "space_group": "P2_1/c", "property": "magnetic ground state among collinear orders", "method": {"name": "r²SCAN+rVV10", "program": "dft", "known_error": "On oxides and halides that come out as metals without a U in our tests, it told rightly whether a magnet has a net moment or is an antiferromagnet in 25 of 44, and gave moments to 32 of 38 that have no magnetic order. Its competing phases and elements may have used any of our builds. Put on one zero, their energies agreed within 0.13 meV per atom in nine of ten, but about one magnetic run in fifty ended in another state."}, "notes": ["The moments are spins alone, and a site's is that within a sphere whose radius is about 0.4 of its atom's shortest bond. That holds only a third to three quarters of a 4d or 5d ion's spin.", "A label such as Cl1 counts that element's sites, in the structure's order.", "The values with spin–orbit coupling rest on a further run, with no atom moved and the spins started along c. All the others leave it out.", "Without a U, r²SCAN+rVV10 can turn an insulating oxide or halide with moments into a metal.", "The magnetic orders were compared without spin–orbit coupling, which is strong on Ir, and can change which is lowest.", "r²SCAN+rVV10 can give a metal moments that are too large, or that the real one lacks, and can choose the wrong order."], "caution": "Some of these results are doubtful; see the notes after them.", "structure": {"cell": {"a": 4.992, "b": 11.003, "c": 7.298, "beta": 95.97}, "sites": [["Ir", "2a", 0, 0, 0], ["Cl", "4e", 0.2052, 0.1447, 0.5361], ["Cl", "4e", 0.4774, 0.6518, 0.1048], ["F", "4e", 0.1113, 0.628, 0.3594], ["F", "4e", 0.1704, 0.573, 0.7108], ["F", "4e", 0.3101, 0.0864, 0.9664]], "relaxed_in": "r²SCAN+rVV10", "starting_structure": "a calculated one from the Materials Project"}, "values": {"magnetic_order": "ferromagnetic", "kind_of_order_is_decided_in_this_method": false, "net_moment_μB_per_formula_unit": 3.0, "magnetisation_T": 0.18, "site_moments_μB": {"Ir": 1.09, "Cl1": 0.06, "Cl2": 0.05, "F1": 0.16, "F2": 0.16, "F3": 0.18}, "spin_polarisation_at_fermi_level_percent": -94, "whole_band_gap_of_the_insulating_spin_eV": 2.96, "with_spin_orbit": {"sizes_of_spin_moments_μB": {"Ir": 1.01, "F": 0.15}, "net_spin_moment_μB_per_formula_unit": 2.83}, "without_it_on_the_same_k_points": {"sizes_of_spin_moments_μB": {"Ir": 1.09, "F": 0.17}, "net_spin_moment_μB_per_formula_unit": 3.0}, "list_of_orders": [{"order": "parallel spins", "energy_meV_per_magnetic_atom": 0}, {"order": "spins opposed in none of the Ir–Ir pairs at 4.99 Å, half at 6.60 Å and all at 7.30 Å", "energy_meV_per_magnetic_atom": 2.5}, {"order": "spins opposed in all of the Ir–Ir pairs at 4.99 Å, none at 6.60 Å and none at 7.30 Å", "energy_meV_per_magnetic_atom": 2.6}, {"order": "spins opposed in all of the Ir–Ir pairs at 4.99 Å, half at 6.60 Å and none at 7.30 Å", "energy_meV_per_magnetic_atom": 2.8}]}, "ground_state": {"method": "r²SCAN+rVV10", "program": "dft", "energy_above_hull_meV_per_atom": 3}, "notes_on_the_results": {"notes": ["By their coarse meshes of k-points, the list's energies can be several meV off.", "The polarisation is averaged over about 0.1 eV, and is negative since it favours the minority spin.", "The magnetic order is undecided, since the lowest states are too close to rank with confidence. One of them has opposed spins and no net moment, and the values are for another.", "This is the lowest state found from nine collinear starts. The list's distances and energies, per Ir, are from rougher runs with fewer k-points, on the structure relaxed from parallel spins. With the two compared states relaxed and with the full k-points, the best other state (spins opposed in all of the pairs at 4.99 Å, none at 6.60 Å and none at 7.30 Å) lies 2.4 meV per Ir higher. The list leaves out further states, from +3.4 up.", "It is a half-metal, with its gap in the majority spin. The polarisation's average reaches an edge of that gap, so the polarisation isn't a half-metal's 100% in the other spin, and the crystal may only be near one. The crystal's molecules are separate and have unpaired electrons, so the run could miss a gap that needs those to stay on their own molecules, or the molecules to distort or pair up.", "Spin–orbit coupling takes the ground state's density of states at the Fermi level from 0.30 to 0.53 per eV per atom. So large a change may come from a sharp peak, and is then unreliable."]}}